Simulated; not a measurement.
{"material": "amorphous La₂Si₂O₇", "defect": "H in place of O", "method": "These results are calculated by density functional theory, in the hybrid HSE06 unless a key names another functional. The film is modelled by 6 periodic cells, with no surface, which were chosen from 8 for a low energy, a wide gap and few dangling bonds. First the learned potential PET-MAD-S 1.6 quenched them from the melt at about 70 K/ps, with springs to keep hot anions from pairing. r²SCAN then aged each by keeping whichever of over 100 local disturbances lowered it, and r²SCAN+rVV10 relaxed it to zero stress. Plain r²SCAN then relaxed its atoms once more. Each site is a random O atom of a cell. The film only relaxes about the defect, and isn't melted or annealed with it, so an impurity that was there during growth may be bonded otherwise. Our plane-wave PAW DFT code relaxed each charge at fixed volume and spin, first in r²SCAN (500 eV) from distorted starts and from the neighbouring charges' structures, and then in HSE06 (450 eV) from the best of those, at Γ. Spin–orbit coupling and zero-point motion are left out. Charged cells have Kumagai and Oba's correction, and vertical levels that of Gake et al., both in our own code, with the film's dielectric constants from perturbation theory in r²SCAN, at Γ in one to three of its cells.", "known_error": "In our tests, mostly on vacancies, H and main-group guests in oxides and nitrides, a site's thermodynamic level in HSE06 moved by 0.05 eV in VASP at the same structures (root mean square), by 0.2 in a cell four times as large, and by 0.2 with 60% more starts, which moved a mean of six sites by 0.1. Most hardly moved, and a few by 1 eV or more. Those starts moved HSE06's vertical levels by 0.4 eV, and formation energies in both HSE06 and r²SCAN by 0.2, apart from two sites in Si₃N₄. Where we compared them, HSE06's gaps of such cells lay from about 1.5 eV under measured ones (SiO₂ and AlN) to about 1 over (Nb₂O₅), so whether a level near an edge is in a real film's gap isn't settled.", "check_against_measurements": "In HSE06, eleven vertical levels in amorphous oxides were 0.9 eV from measured absorption, photoemission and detrapping energies (root mean square), which misses our bar of 0.6, though an absorption also has the attraction that these leave out. The error in a change was 1.2 eV, against 2.1 for predicting none. HSE06's thermodynamic levels in two silicate glasses failed against redox potentials in melts: under 80% of pairs were in order, and changes were worse than predicting none. A melt compensates each charge and these cells don't, and the errors follow the defect's charge, by about 1 eV for each unit.", "definitions": "A level is the Fermi level at which two relaxed charges are equal in energy, whatever barrier lies between them. A vertical level keeps the atoms of its first charge, and has no attraction between electron and hole. Each method's edges are its own highest filled and lowest empty levels of the same cell with nothing added. They can be tail states, and they and the film's own traps can lie on the miscoordinated atoms that a fast quench leaves. U is the level at which a charge gains an electron less that at which it loses one. It is given only at sites where every carrier is on or beside the defect, so its mean needn't be the difference of the mean levels. A carrier counts as spread if under about half of it lies in a sphere of 15 atoms' volume. So small a cell can't hold a shallow, hydrogen-like state. A state with no unpaired electron is spin-restricted. Each method has its own state of each charge, which is the lowest that it found, except that one with a spread carrier has to be 0.7 eV lower to count, and one with a carrier trapped elsewhere 0.5 eV. Charges that weren't tried can be lower, as the film itself can trap further carriers. A bond is any contact within 0.45 Å of the covalent radii's sum that no third atom bridges at over 80°. Formation energies have the Fermi level at the method's own valence edge, and exchange atoms with H₂ molecules and O₂ molecules. They leave out what the glass itself gained, where undoing the defect shows a gain. An atom's spin or share is that in its Voronoi cell.", "charges_tried": ["+1", "0", "−1"], "site": "1 of 6", "place_angstrom": [10.53, 2.89, 11.73], "bonds_of_the_O_that_was_there_in_r2scan": "Si at 1.63, La at 2.58, La at 2.63, La at 2.73 Å", "the_host_cells_atoms_by_number_of_bonds_in_r2scan": {"La": {"6": 1, "7": 9, "8": 8, "9": 2}, "O": {"2": 4, "3": 41, "4": 25}, "Si": {"4": 20}}, "structure_before_relaxing_made_from_the_r2scan_host": {"lattice_angstrom": [[11.653, -0.298, -0.091], [-0.302, 11.568, 0.179], [-0.093, 0.178, 11.72]], "positions_angstrom": {"La1": [3.05, 7.36, 1.51], "La2": [6.47, 0.7, 4.07], "La3": [3.47, 11.09, 6.94], "La4": [6.36, 5.7, 11.92], "La5": [8.95, 8.42, 9.09], "La6": [4.01, 3.7, 6.88], "La7": [3.03, 3.12, 10.58], "La8": [7.84, 4.84, 3.77], "La9": [9.63, 1.43, 6.59], "La10": [5.71, 7.01, 6.27], "La11": [9.17, 8.69, 0.76], "La12": [8.57, 8.97, 4.64], "La13": [1.83, 1.69, 4.44], "La14": [5.5, 8.92, 10.52], "La15": [0.8, 5.25, 5.15], "La16": [1.0, 9.19, 10.08], "La17": [8.25, 2.03, 0.75], "La18": [0.55, 9.43, 4.1], "La19": [9.4, 4.16, 9.6], "La20": [11.39, 0.55, 10.9], "O21": [3.84, 5.47, 2.42], "O22": [8.76, 4.33, 6.16], "O23": [4.44, 1.96, 8.68], "O24": [2.73, 4.1, 4.5], "O25": [10.22, 10.45, 3.8], "O26": [8.05, 2.73, 8.0], "O27": [0.82, 5.03, 11.79], "O28": [10.61, 6.12, 10.33], "O29": [3.31, 9.56, 11.32], "O30": [4.71, 10.83, 9.09], "O31": [1.0, 10.98, 5.93], "O32": [3.72, 4.87, 9.14], "O33": [5.69, 11.17, 6.44], "O34": [7.97, -0.02, 8.05], "O35": [0.23, 3.85, 2.39], "O36": [10.78, 2.97, 7.98], "O37": [6.52, 0.99, 10.16], "O38": [7.56, 9.22, 2.39], "O39": [1.23, 7.6, 6.42], "O40": [7.45, 6.61, 2.19], "O41": [8.63, 6.14, 8.18], "O42": [8.06, 11.12, 5.7], "O43": [10.46, 9.49, 10.63], "O44": [6.14, 7.95, 4.11], "O45": [10.28, 7.98, 2.83], "O46": [1.17, 2.32, 9.37], "O47": [5.41, 7.98, 1.34], "O48": [3.39, 6.13, 6.46], "O49": [8.51, 0.49, 2.81], "O50": [10.4, 10.99, 7.6], "O51": [1.55, 3.96, 7.16], "O52": [1.65, 11.4, 3.25], "O53": [1.45, 2.31, 0.5], "O54": [10.66, 6.03, 1.2], "O55": [1.34, 11.13, 11.65], "O56": [3.66, 11.09, 1.59], "O57": [4.09, 11.18, 4.22], "O58": [7.81, 4.11, 11.17], "O59": [0.66, 1.55, 6.87], "O60": [7.17, 2.53, 5.49], "O61": [6.12, 1.41, 1.72], "O62": [10.69, 6.03, 6.61], "O63": [3.95, 0.71, 10.83], "O64": [10.16, -0.5, 1.01], "O65": [0.85, 6.93, 3.27], "O66": [4.82, 3.41, 0.33], "O67": [7.3, 9.07, 7.2], "O68": [8.18, 6.73, 5.61], "O69": [11.04, 1.25, 2.76], "O70": [9.22, 3.16, 2.77], "O71": [5.28, 4.91, 4.62], "O72": [1.35, 10.97, 8.48], "O73": [6.67, 3.88, 2.0], "O74": [4.08, 6.75, 11.0], "O75": [11.21, 8.07, 8.29], "O76": [10.62, 8.46, 5.73], "O77": [5.19, 7.18, 8.74], "O78": [3.65, 8.7, 6.68], "O79": [7.6, 7.63, 10.94], "O80": [2.58, 7.3, 8.74], "O81": [3.49, 1.66, 5.88], "O82": [9.09, 1.1, 10.24], "O83": [4.41, 2.93, 3.01], "O84": [7.55, 10.25, 10.46], "O85": [6.26, 4.59, 7.09], "O86": [11.2, 2.86, 4.73], "O87": [2.76, 9.1, 3.09], "O88": [10.27, 5.47, 3.82], "O89": [0.98, 7.61, 11.83], "Si90": [9.04, 5.86, 6.67], "Si91": [5.41, 2.85, 1.72], "Si92": [0.38, 3.47, 0.78], "Si93": [0.31, 11.45, 7.35], "Si94": [5.01, 0.74, 9.56], "Si95": [6.53, 7.95, 2.53], "Si96": [10.01, -0.03, 2.56], "Si97": [7.11, 10.66, 6.96], "Si98": [7.39, 3.51, 6.77], "Si99": [7.89, 0.19, 9.69], "Si100": [11.33, 7.54, 6.81], "Si101": [3.9, 6.44, 9.42], "Si102": [0.68, 2.85, 7.93], "Si103": [2.75, 7.46, 7.09], "Si104": [-0.1, 6.41, 11.7], "Si105": [10.93, 6.48, 2.76], "Si106": [3.11, 10.69, 3.06], "Si107": [4.08, 4.46, 3.64], "Si108": [2.93, 11.05, 11.85], "Si109": [10.71, 2.8, 3.18], "H110": [10.53, 2.89, 11.73]}}, "gap_in_hse06_ev": 6.17, "gap_in_r2scan_ev": 4.92, "levels": [{"charges": "+1/0", "above_valence_edge_in_hse06_ev": 5.52, "below_conduction_edge_in_hse06_ev": 0.65, "above_valence_edge_in_r2scan_ev": 4.7}, {"charges": "0/−1", "above_valence_edge_in_hse06_ev": 4.14, "below_conduction_edge_in_hse06_ev": 2.03, "above_valence_edge_in_r2scan_ev": 3.52}, {"charges": "+1/−1", "above_valence_edge_in_hse06_ev": 4.83, "below_conduction_edge_in_hse06_ev": 1.34, "above_valence_edge_in_r2scan_ev": 4.11}], "vertical_levels": [{"from_charge": "0", "to_charge": "+1", "above_valence_edge_in_hse06_ev": 2.82, "below_conduction_edge_in_hse06_ev": 3.34}, {"from_charge": "0", "to_charge": "−1", "above_valence_edge_in_hse06_ev": 5.79, "below_conduction_edge_in_hse06_ev": 0.38}, {"from_charge": "−1", "to_charge": "0", "above_valence_edge_in_hse06_ev": 2.28, "below_conduction_edge_in_hse06_ev": 3.88}], "u_by_charge_in_hse06_ev": {"0": -1.38}, "states_in_hse06": [{"charge": "+1", "unpaired_electrons": 0, "lowest_of_the_charges_tried_at_fermi_levels": "below 4.83 eV", "formation_energy_in_hse06_ev": 1.16, "formation_energy_in_r2scan_ev": 2.05, "correction_included_in_hse06_ev": 0.06, "bonds_of_the_added_H": "Si at 1.50, La at 2.79 Å", "other_minima": [{"uncorrected_energy_over_this_in_hse06_ev": 0.07, "unpaired_electrons": 0}], "unpaired_electrons_tried_in_either_method": [0], "starts": {"HSE06": 2, "r²SCAN": 10}, "largest_force_ev_per_angstrom": 0.044, "relaxed_positions_of_atoms_that_moved_over_0.15_angstrom": {"La5": [8.94, 8.75, 8.98], "La11": [9.23, 8.31, 0.77], "La12": [8.52, 9.03, 4.48], "La13": [1.76, 1.71, 4.58], "La15": [0.91, 5.31, 5.29], "La19": [9.25, 4.35, 9.34], "O22": [8.75, 4.47, 6.23], "O25": [10.18, 10.23, 3.13], "O26": [8.03, 2.68, 7.86], "O27": [1.01, 4.95, 12.19], "O28": [10.88, 5.68, 10.36], "O33": [5.72, 11.35, 6.44], "O35": [0.3, 3.39, 2.61], "O38": [7.62, 9.11, 2.2], "O41": [8.63, 6.42, 8.08], "O45": [10.17, 7.75, 2.98], "O49": [8.36, 0.31, 2.76], "O50": [10.42, 10.96, 7.75], "O53": [1.37, 2.16, 0.45], "O60": [7.21, 2.69, 5.32], "O62": [10.67, 6.17, 6.51], "O64": [10.31, 0.61, 1.1], "O68": [8.17, 6.8, 5.45], "O69": [10.72, 1.11, 3.7], "O76": [10.58, 8.63, 5.75], "O86": [11.21, 3.06, 5.01], "O88": [10.39, 5.2, 3.75], "Si90": [9.02, 6.03, 6.58], "Si92": [0.47, 3.35, 0.99], "Si96": [9.95, 0.14, 2.61], "Si104": [0.05, 6.23, 11.76], "Si109": [10.66, 2.79, 3.5], "H110": [10.67, 3.2, 11.98]}}, {"charge": "0", "unpaired_electrons": 1, "carriers": "on or beside the defect", "formation_energy_in_hse06_ev": 6.68, "formation_energy_in_r2scan_ev": 6.75, "bonds_of_the_added_H": "Si at 1.67, La at 2.42, La at 2.44 Å", "atoms_with_most_spin": [{"atom": "Si92", "spin": 0.33, "from_the_added_atom_angstrom": 1.7, "bonds": "O at 1.62, O at 1.67, H at 1.67, O at 1.69 Å"}, {"atom": "H110", "spin": 0.23}, {"atom": "O27", "spin": 0.1, "from_the_added_atom_angstrom": 3.2, "bonds": "Si at 1.66, Si at 1.69, La at 3.04 Å"}], "unpaired_electrons_tried_in_either_method": [1], "starts": {"HSE06": 2, "r²SCAN": 19}, "largest_force_ev_per_angstrom": 0.017, "relaxed_positions_of_atoms_that_moved_over_0.15_angstrom": {"La19": [9.39, 4.28, 9.51], "O53": [1.28, 2.27, 0.38], "O64": [10.32, -0.65, 1.09], "O69": [11.04, 1.18, 2.94], "Si92": [0.22, 3.44, 0.69], "H110": [10.49, 2.26, 12.33]}}, {"charge": "−1", "unpaired_electrons": 0, "carriers": "on or beside the defect", "lowest_of_the_charges_tried_at_fermi_levels": "above 4.83 eV", "formation_energy_in_hse06_ev": 10.81, "formation_energy_in_r2scan_ev": 10.27, "correction_included_in_hse06_ev": 0.17, "bonds_of_the_added_H": "La at 2.21, La at 2.23 Å", "shortest_new_or_shortened_unbridged_contacts_between_the_films_cations": ["La19–Si92 at 3.53 Å"], "other_minima": [{"uncorrected_energy_over_this_in_hse06_ev": 0.31, "unpaired_electrons": 0}], "unpaired_electrons_tried_in_either_method": [0, 2], "starts": {"HSE06": 3, "r²SCAN": 25}, "largest_force_ev_per_angstrom": 0.027, "relaxed_positions_of_atoms_that_moved_over_0.15_angstrom": {"La7": [2.9, 3.17, 10.71], "La20": [11.32, 0.5, 11.06], "O25": [10.16, 10.43, 3.95], "O35": [0.06, 3.78, 2.27], "O49": [8.55, 0.36, 2.62], "O53": [1.17, 2.32, 0.38], "O57": [4.23, 11.12, 4.17], "O64": [10.53, -0.88, 1.22], "O69": [11.07, 1.14, 3.11], "O70": [9.15, 3.04, 2.9], "Si92": [0.03, 3.5, 0.59], "H110": [10.26, 1.66, 12.65]}}]}